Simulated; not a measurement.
{"fragment": "SiI", "formula": "SiI", "face": "CsCl-type RuSi(110)", "about": "Part of a network of reactions for the thermal atomic layer deposition of RuSi on itself. The slab was cut from the crystal at rev-vdW-DF2's lattice (a = 2.931 Å), and is 6.3 Å thick, with its lowest 50% of atoms held and Ru and Si outermost. In rev-vdW-DF2 it had the lowest surface energy of 8 endings of 5 low-index faces that aren't polar, each in its smallest cell, at chemical potentials midway between those of the film's equilibria with its two neighbouring solids. In rev-vdW-DF2's tests of this slab with Cl, CO and an adatom, a finer k-mesh than the energies' moved an energy of adsorption by up to 0.03 eV (1.5%), a wider cell (where the site was the same) by 0.02 eV (1.1%), and more held layers by 0.04 eV (2.2%), where the percentages are of those energies' mean size. The film is taken to be this form of the crystal, though it may grow in another, or be amorphous.", "method": "Plane-wave PAW DFT. rev-vdW-DF2 made the structures and vibrations, from starts that learned potentials proposed, and r²SCAN+rVV10, optB88-vdW and RPBE are single points on those structures. optB88-vdW is close kin to rev-vdW-DF2, so their agreement shows little, and RPBE has no dispersion, so it binds large fragments too weakly. A star marks what is adsorbed. Each fragment is alone in its cell on a clean face, where a film that grows is crowded and rough. Energies are electronic, with no zero-point energy unless they say so. The slab is Ru32Si32, with its lowest 32 atoms held, in a cell of 0.97 nm² by 22.5 Å, with a dipole correction. Its k-mesh is 2×2 shifted for structures and 3×3 for energies, which are extrapolated from a Gaussian smearing of 0.2 eV. Each energy had a search for lower electronic states. rev-vdW-DF2's also tested for a magnet, and the other methods have spin only where it found one. Free molecules and solids were relaxed in rev-vdW-DF2 too, in cells and meshes of their own, and each method has one cutoff for them and the slab. Atoms count as bonded within 1.22 times the sum of their covalent radii plus 0.1 Å, and hollows of different stacking aren't told apart. Wavenumbers are with the slab held still, so by the reduced mass the stretch of a bond to one of its atoms is too low, by up to about half where that atom is much the lighter.", "search": "The learned potential PET-MAD relaxed 40 starts, which were made by docking it at random sites. It then tried 16 changes to the lowest. Another learned potential relaxed 48 more starts. DFT relaxed 5 of the proposed structures.", "known_errors": ["Against 9 binding energies of H, O and small molecules on Ru, Rh and Ir, derived from measurements, the mean absolute error was 0.33 eV (29% of the mean size) in rev-vdW-DF2, 0.49 (43%) in r²SCAN+rVV10, 0.33 (29%) in optB88-vdW and 0.29 (25%) in RPBE. In rev-vdW-DF2, all of them were too strong. RPBE's error is mostly that of NH₃ and two alkanes, which it binds too weakly or not at all. In rev-vdW-DF2, 7 differences between them of over 0.2 eV (0.61 on average) were 25% off, and 100% had the right sign. So rev-vdW-DF2 missed our pass mark (0.2 eV and 25%, with differences under 50% off and 85% right in sign). Trends between faces are barely tested. No measured case had a halogen, a precursor or a large ligand, or was on Mo or a compound.", "A random 75 early fragments were searched again, about three times as hard and from another seed. In rev-vdW-DF2 that found a state over 0.1 eV lower (3% of a mean formation energy) in 6 of them, by at most 0.8 eV. The larger ones among them had had about 50 to 65 starts on PET-MAD, where later ones have 112."], "first_starts_that_became_something_else_on_PET-MAD": {"I* + Si*": 15}, "formation_energy_eV": {"reaction": "SiH4(g) + HI(g) → SiI* + 2.5 H2(g)", "rev-vdW-DF2": -1.61, "r²SCAN+rVV10": -1.63, "optB88-vdW": -1.5, "RPBE": -1.09, "range": "0.54 eV, 37% of their mean size (0.13 eV without RPBE)", "signs": "agree"}, "in_rev-vdW-DF2": {"bonded": "Si to 2 Ru and 2 Si", "bonds_to_the_slab_Å": {"Si1–Ru(s)": [2.31, 2.31], "Si1–Si(s)": [2.77, 2.83]}, "own_bonds_Å": {"Si1–I2": 2.45}, "bader_charge_e": 0.43, "bader_charges_e": {"Si1": 0.85, "I2": -0.42}, "work_function_eV": {"clean": 5.14, "with_it": 4.93}, "d_band_centre_of_the_bonded_atoms_when_clean_eV": -1.33, "largest_move_of_a_slab_atom_Å": 0.11, "wavenumbers_cm-1": "7 25 108 124 255 479", "poses_and_their_eV_above_it_on_the_structures_mesh": [["Si to 2 Ru and 2 Si", 0.0], ["Si to 2 Ru and 1 Si; I to 1 Ru", 0.31]], "structure_Å": "Si1 0.00 0.00 1.72; I2 0.08 -0.06 4.17; Si(s) -1.80 1.27 -0.06; Si(s) 1.74 -1.23 -0.06; Ru(s) -0.88 -1.17 -0.07; Ru(s) 0.81 1.22 -0.07"}, "run_times": ["a search for a fragment's poses with the learned potential PET-MAD (66 atoms): 87 s on 16 vCPUs (Intel Xeon).", "relaxations with a learned potential, and not DFT (66 atoms): 5 s on one shared H100.", "rev-vdW-DF2 relaxation of a slab, 6 runs (64 to 66 atoms): 22 to 73 s each on 16 vCPUs (AMD EPYC).", "rev-vdW-DF2 single point on a slab, with a search for lower electronic states, 3 runs (64 to 66 atoms): 13 to 144 s each on 16 vCPUs (AMD EPYC).", "r²SCAN+rVV10 single point on a slab, with a search for lower electronic states, 2 runs (64 to 66 atoms): 57 to 75 s each on 16 vCPUs (AMD EPYC).", "optB88-vdW single point on a slab, with a search for lower electronic states, 2 runs (64 to 66 atoms): 25 s each on 16 vCPUs (AMD EPYC).", "RPBE single point on a slab, with a search for lower electronic states, 2 runs (64 to 66 atoms): 15 to 27 s each on 16 vCPUs (AMD EPYC).", "rev-vdW-DF2 force constants of an adsorbate by finite differences in the DFT code (66 atoms): 185 s on 16 vCPUs (AMD EPYC)."]}